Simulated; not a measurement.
{"formula": "Y3Ir6P5", "space_group": "Pmmn", "property": "orbital make-up of the electronic states", "method": {"name": "r²SCAN, with Löwdin's projections of the states", "program": "our DFT code", "known_error": "In our tests on 61 crystals, our DFT code and VASP agreed within 0.05 eV on a centre and 1 point on a share nine times in ten, but another choice of orbitals often changes a share by 10 to 60% of itself, and typically moves a centre by 0.1 eV, or by 0.3 for an early metal's d and 0.7 for a metal's p."}, "notes": ["Our DFT code projects the states on free atoms' orbitals, made orthogonal by Löwdin's method, and our own script averages over energy, so counts and shares are approximate.", "A shell's centre is the mean energy of the middle 80% of its filled states, over all its element's atoms, and its marks are the means around their 10% and 90% points. Its count includes its share of the bonds, so a formally empty shell has one too.", "Energies are from the Fermi level, and states are counted down to −12 eV, or −17 for Y 4d and P 3p. A shell may have gaps between its marks, so its centre is a mean and needn't be a level. Weight in a distant band can pull a mark far out, and the centre too.", "Densities of states are of both spins, and are converged to about 5%, except beside narrow peaks and in dips. Those at the Fermi level are averaged over about 0.1 eV, so beside a steep edge they take in its tail.", "The rest of the states lies in shells that aren't named, such as most elements' outer s, or in no orbital, as between the atoms. Most metals' empty p shells aren't projected on, so their neighbours' counts and shares take in part of that weight.", "The d shell of Y is wide enough to take in part of the neighbours' states, so its weight in the filled states and at the Fermi level can be too high.", "These states are calculated without spin–orbit coupling, which would split Ir 5d."], "structure": {"origin_choice": 2, "cell": {"a": 3.839, "b": 12.06, "c": 9.88}, "sites": [["Y", "2a", 0.25, 0.25, 0.2306], ["Y", "4e", 0.25, 0.5985, 0.2592], ["Ir", "2b", 0.25, 0.75, 0.0196], ["Ir", "2b", 0.25, 0.75, 0.5229], ["Ir", "4e", 0.25, 0.0823, 0.475], ["Ir", "4e", 0.25, 0.5498, 0.8883], ["P", "2a", 0.25, 0.25, 0.6155], ["P", "4e", 0.25, 0.1304, 0.9691], ["P", "4e", 0.25, 0.579, 0.6592]], "relaxed_in": "r²SCAN", "starting_structure": "a calculated one from the Alexandria database"}, "values": {"filled_shells": {"Y 4d": {"electrons_per_atom": 2.2, "centre_eV": -3.39, "lower_mark_eV": null, "upper_mark_eV": -0.5}, "Ir 5d": {"electrons_per_atom": 7.9, "centre_eV": -3.72, "lower_mark_eV": -6.6, "upper_mark_eV": -1.4}, "P 3p": {"electrons_per_atom": 3.5, "centre_eV": -5.48, "lower_mark_eV": -7.7, "upper_mark_eV": -1.6}}, "states_at_the_fermi_level_per_eV_per_atom": 0.33, "mean_states_per_eV_per_atom_in_ranges_from_the_fermi_level": {"−1.5 to 0 eV": 0.44, "−0.3 to 0 eV": 0.45, "0 to 0.3 eV": 0.27, "0 to 1.5 eV": 0.47}, "shares_at_the_fermi_level_percent": {"Ir 5d": 42, "Y 4d": 28, "P 3p": 20, "the rest": 10}, "states_at_the_fermi_level_per_eV_per_atom_of_its_element": {"Y 4d": 0.43, "Ir 5d": 0.33, "P 3p": 0.19}}, "ground_state": {"method": "r²SCAN", "program": "our DFT code", "energy_above_hull_meV_per_atom": 86, "magnetic_order": "none"}, "notes_on_the_results": {"notes": ["Part of Y 4d lies far down, among the s bands, which pull its lower mark down to −9.5 eV, so that isn't given as a value.", "Within 1.5 eV of the Fermi level the density of states, per eV and atom and averaged over about 0.1 eV, is highest (0.72) at +1.15 eV. Within 1.5 eV of the Fermi level it is lowest (0.26) at +0.20 eV."]}, "run_times": {"this_property": ["Our DFT code, r²SCAN single point with density of states (28 atoms, 108 k-points, 714-point k-mesh for the density of states): 56 s on 16 vCPUs (AMD EPYC)."]}}